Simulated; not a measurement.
{"material": "AlN with Mg on 8.33% of the cation sites and Zr on 8.33% of the cation sites, as a (0001) film at +1% biaxial strain", "wanted": "its permittivity, stiffness and piezoelectric constants", "series": ["AlN with 4 Mg on cation sites and 4 X on cation sites, in a cell of 48 formula units, as a film at +1% strain: the element X changes", "AlN with 4 Mg on cation sites and 4 Zr on cation sites, in a cell of 48 formula units, as a film: the strain changes", "AlN with 4 X on cation sites and 4 Zr on cation sites, in a cell of 48 formula units, as a film at +1% strain: the element X changes", "AlN with n Mg on cation sites and n Zr on cation sites, in a cell of 48 formula units, as a film at +1% strain: the number n changes"], "method": "Plane-wave PAW DFT in our DFT code, at 0 K, in a neutral periodic cell of 48 formula units, Al40Mg4Zr4N48, with a smooth cutoff centred at 570 eV (510 in HSE06). Structures were searched with the learned potential PET-MAD, and relaxed on the forces of r²SCAN+rVV10. The cations are in one fixed quasi-random arrangement. The film is a bulk cell with no surfaces, whose plane is held at this strain from the same composition's stress-free wurtzite phase (positive is tensile). Its height is free. Values in r²SCAN, PBEsol and LDA are each relaxed again in that functional, on its own lattice. Gaps are between the last filled and the first empty level on four k-points that include Γ, after a search for lower electronic states, and HSE06's are on the r²SCAN+rVV10 structures. Optical permittivities and Born charges are by perturbation theory, on k-points that our DFT code refines. The ions' harmonic response, the stiffness and the Berry phases are by finite differences on the k-point (¼, ¼, ¼).", "definitions": "Permittivities are relative and at fixed strain, stiffnesses are at fixed field, and piezoelectric constants are the proper ones. All are those of one domain, with no part from moving walls, hopping defects or a change of phase. Axis 3 is c, from a cation to the anion that it bonds along c, and the tensors are averaged about it. d33f = e33/C33 and e31f = e31 − e33·C13/C33 are a clamped film's, kt² = e33²/(e33² + ε₀·ε33·C33), and the sound speed is the longitudinal one at open circuit. Stiffnesses are the slopes of the stress in the strained state, and C13 is that of σ3. The effective polar frequency is that at which one vibration with all the Born charges' strength would give the ions' part of the permittivity. The shifts are means along axis 3, for a field or a strain along it, and linearity is tested only there. Coordinations are Hoppe's effective ones.", "known_errors": ["Mean errors of r²SCAN+rVV10 against measurements at room temperature, with marks that were set beforehand: undoped wurtzites' stiffness, 5% on 15 values (mark 10%); undoped wurtzites' piezoelectric constants, 17% on 6 values (mark 20%); undoped wurtzites' static permittivity, 8% on 5 values (mark 15%); AlScN's stiffness, 5% on 14 values (mark 10%) and 8% on 6 changes with doping (mark 50%); AlScN's piezoelectric constants e, 10% on 11 values (mark 20%) and 22% on 2 changes with doping (mark 50%); AlScN's piezoelectric constants d, 13% on 7 values (mark 30%); d33 in wurtzite alloys other than AlScN, 57% on 4 values (mark 30%), which misses; their gain in d33, 37% on 6 changes with doping (mark 50%); AlN alloys' coupling, 36% on 7 values (mark 30%) and 65% on 2 changes with doping (mark 50%), which misses; AlN alloys' sound speed, 6% on 5 values (mark 7%) and 20% on 3 changes with doping (mark 50%); AlN alloys' static permittivity, 19% on 8 values (mark 20%); wurtzites' optical permittivity, 12% on 11 values (mark 10%) and 37% on 5 changes with doping (mark 50%), which misses.", "For AlN and its alloys alone, the sizes were off by these amounts: static permittivity −35 to +15% (9 values); constants e −13 to +24% (14 values); constants d −22 to +28% (9 values); coupling −4 to +94% (7 values); stiffness −16 to +14% (19 values); optical permittivity −6 to −3% (3 values).", "Most alloys' measured values are films' or resonators', and laboratories differ by up to about half, so that error may not all be the method's. Strained films, GaN's piezoelectric constants and hosts other than AlN, GaN and ZnO weren't checked against measurements.", "Against denser k-meshes, in three alloys, the semilocal permittivities, stiffnesses and e33 moved by 0.2% at most, and the shears' e by under 2%.", "In 8 polar cells VASP, along our DFT code's patterns of shifts, differed on average by 12.6% in the ions' part of ε33, 1.2% in e33 and 0.3% in C33.", "In 12 nitride alloys, the standard deviation between two or three quasi-random arrangements was 0 to 8% in e33, 1 to 12% in d33f and 0 to 5% in ε33."], "phases": {"wurtzite": {"static_permittivity_33": {"r²SCAN+rVV10": 11.5, "r²SCAN": 11.52, "PBEsol": 12.41, "LDA": 12.11}, "static_permittivity_11": {"r²SCAN+rVV10": 8.75, "r²SCAN": 8.78, "PBEsol": 9.3, "LDA": 9.09}, "optical_permittivity_33": {"r²SCAN+rVV10": 4.83, "r²SCAN": 4.81, "PBEsol": 5.3, "LDA": 5.2}, "optical_permittivity_11": {"r²SCAN+rVV10": 4.59, "r²SCAN": 4.58, "PBEsol": 5.0, "LDA": 4.92}, "e33_C_per_m2": {"r²SCAN+rVV10": 2.16, "r²SCAN": 2.1, "PBEsol": 2.28, "LDA": 2.38}, "e31_C_per_m2": {"r²SCAN+rVV10": -0.62, "r²SCAN": -0.59, "PBEsol": -0.66, "LDA": -0.69}, "e15_C_per_m2": {"r²SCAN+rVV10": -0.25, "r²SCAN": -0.24, "PBEsol": -0.27, "LDA": -0.29}, "d33f_pm_per_V": {"r²SCAN+rVV10": 7.84, "r²SCAN": 7.58, "PBEsol": 9.16, "LDA": 9.17}, "e31f_C_per_m2": {"r²SCAN+rVV10": -1.51, "r²SCAN": -1.43, "PBEsol": -1.69, "LDA": -1.79}, "thickness_coupling_kt2_percent": {"r²SCAN+rVV10": 14.3, "r²SCAN": 13.5, "PBEsol": 16.0, "LDA": 16.9}, "C33_GPa": {"r²SCAN+rVV10": 276, "r²SCAN": 277, "PBEsol": 249, "LDA": 259}, "C11_GPa": {"r²SCAN+rVV10": 339, "r²SCAN": 338, "PBEsol": 316, "LDA": 332}, "C12_GPa": {"r²SCAN+rVV10": 130, "r²SCAN": 127, "PBEsol": 127, "LDA": 135}, "C13_GPa": {"r²SCAN+rVV10": 114, "r²SCAN": 112, "PBEsol": 113, "LDA": 120}, "C44_GPa": {"r²SCAN+rVV10": 113, "r²SCAN": 113, "PBEsol": 103, "LDA": 108}, "sound_speed_along_c_km_per_s": {"r²SCAN+rVV10": 9.64, "r²SCAN": 9.63, "PBEsol": 9.28, "LDA": 9.4}, "gap_eV": {"r²SCAN+rVV10": 2.88, "r²SCAN": 2.9, "PBEsol": 2.48, "LDA": 2.46, "HSE06": 3.68}, "lattice_constants_A": {"r²SCAN+rVV10": [3.206, 4.965], "r²SCAN": [3.21, 4.974], "PBEsol": [3.214, 4.964], "LDA": [3.19, 4.921]}, "what_explains_them_in_r²SCAN+rVV10": {"c_over_a": 1.549, "mean_u": 0.3901, "least_and_most_buckling_of_a_column_A": [0.31, 0.62], "volume_per_cation_site_A3": 22.1, "density_g_per_cm3": 3.466, "by_element": {"Al": {"coordination": 4.0, "bond_A": 1.905, "bader_charge_e": 2.5, "born_charge_11_33_e": [2.57, 2.74], "shift_against_N_pm_per_MV_per_cm": 0.26, "shift_against_N_pm_per_percent_of_strain": 1.08}, "Mg": {"coordination": 4.0, "bond_A": 2.067, "bader_charge_e": 1.7, "born_charge_11_33_e": [1.83, 2.08], "shift_against_N_pm_per_MV_per_cm": 0.33, "shift_against_N_pm_per_percent_of_strain": 1.6}, "Zr": {"coordination": 4.0, "bond_A": 2.065, "bader_charge_e": 2.3, "born_charge_11_33_e": [3.79, 4.25], "shift_against_N_pm_per_MV_per_cm": 0.45, "shift_against_N_pm_per_percent_of_strain": 2.17}, "N": {"coordination": 3.9, "bond_A": 1.924, "bader_charge_e": -2.41, "born_charge_11_33_e": [-2.61, -2.81]}}, "mean_stress_in_the_plane_GPa": 3.9, "effective_polar_frequency_11_33_per_cm": [623, 529], "ions'_part_of_the_permittivity_33": {"linear": 6.67, "between fields of ±1 MV/cm": 6.67}, "with_the_ions_clamped": {"e33_C_per_m2": -0.4, "C33_GPa": 410}, "ions'_part_of_e33_C_per_m2": {"linear": 2.56, "between strains of ±0.5%": 2.56}}}}, "changes": {"from": "AlN with Mg on 8.33% of the cation sites and Zr on 8.33% of the cation sites, as a (0001) film at 0% biaxial strain", "the wurtzite phase's static permittivity along c": {"r²SCAN+rVV10": 0.36, "r²SCAN": 0.35, "PBEsol": 0.43, "LDA": 0.43, "methods_agree_on_the_sign": "yes"}, "the wurtzite phase's e33, in C/m²": {"r²SCAN+rVV10": 0.24, "r²SCAN": 0.24, "PBEsol": 0.27, "LDA": 0.28, "methods_agree_on_the_sign": "yes"}, "the wurtzite phase's d33 with its plane clamped, in pm/V": {"r²SCAN+rVV10": 1.53, "r²SCAN": 1.47, "PBEsol": 1.89, "LDA": 1.89, "methods_agree_on_the_sign": "yes"}, "the wurtzite phase's thickness coupling kt², in %": {"r²SCAN+rVV10": 3.4, "r²SCAN": 3.2, "PBEsol": 3.9, "LDA": 4.0, "methods_agree_on_the_sign": "yes"}, "the wurtzite phase's C33, in GPa": {"r²SCAN+rVV10": -28, "r²SCAN": -27, "PBEsol": -28, "LDA": -29, "methods_agree_on_the_sign": "yes"}}, "r²SCAN+rVV10_structure_of_the_wurtzite_phase": {"cell_A": [[9.618, 0.0, 0.0], [0.0, 11.106, 0.0], [0.0, 0.0, 9.929]], "fractional_positions": {"Al": "0.9999 0.9997 0.9987; 0.1656 0.2463 0.9983; 0.0018 0.1612 0.2514; 0.1638 0.4075 0.2488; 0.9985 0.9987 0.5025; 0.1629 0.2451 0.5025; 0.9996 0.1655 0.7502; 0.1635 0.4115 0.7529; 0.0063 0.5032 0.9943; 0.1596 0.7562 0.9944; 0.0024 0.6730 0.2545; 0.1621 0.9253 0.2524; 0.9962 0.5005 0.5082; 0.1603 0.7589 0.5063; 0.0001 0.6687 0.7497; 0.1652 0.9205 0.7511; 0.3322 0.0003 0.9979; 0.5012 0.2483 0.9994; 0.3317 0.1682 0.2502; 0.5013 0.4020 0.2485; 0.5029 0.2425 0.5027; 0.3341 0.1624 0.7508; 0.3327 0.4916 0.0007; 0.4988 0.7564 0.9894; 0.5018 0.9297 0.2550; 0.5036 0.7587 0.5108; 0.4980 0.9201 0.7513; 0.8326 0.2446 0.9930; 0.6660 0.1586 0.2526; 0.6696 0.9979 0.5028; 0.8333 0.2453 0.5061; 0.6650 0.1653 0.7507; 0.8356 0.4164 0.7554; 0.6619 0.4982 0.9898; 0.8404 0.7539 0.9935; 0.8362 0.9240 0.2528; 0.6728 0.4986 0.5128; 0.8368 0.7529 0.5077; 0.6707 0.6698 0.7524; 0.8360 0.9180 0.7518", "Mg": "0.3319 0.0026 0.4983; 0.5015 0.4094 0.7513; 0.3305 0.6695 0.7556; 0.6673 0.0001 0.9953", "Zr": "0.3269 0.6711 0.2268; 0.3322 0.4956 0.4943; 0.8381 0.4121 0.2400; 0.6688 0.6740 0.2440", "N": "0.9992 0.0027 0.1914; 0.1614 0.2472 0.1907; 0.9972 0.1647 0.4433; 0.1468 0.4098 0.4391; 0.9988 0.0030 0.6930; 0.1645 0.2477 0.6945; 0.9999 0.1659 0.9418; 0.1661 0.4135 0.9455; 0.0157 0.5101 0.1884; 0.1505 0.7633 0.1884; 0.9988 0.6643 0.4453; 0.1525 0.9143 0.4388; 0.0002 0.4994 0.6988; 0.1541 0.7579 0.6943; 0.0012 0.6657 0.9413; 0.1650 0.9192 0.9448; 0.3311 0.0029 0.1959; 0.5030 0.2419 0.1934; 0.3314 0.1840 0.4375; 0.5197 0.4100 0.4418; 0.3303 0.9992 0.7041; 0.4994 0.2347 0.6892; 0.3325 0.1680 0.9458; 0.4973 0.4154 0.9575; 0.3331 0.4822 0.2048; 0.5006 0.7695 0.1844; 0.3333 0.6806 0.4434; 0.5125 0.9134 0.4423; 0.3204 0.4934 0.6929; 0.5117 0.7546 0.6981; 0.3295 0.6631 0.9769; 0.4878 0.9141 0.9398; 0.6699 0.9987 0.2035; 0.8342 0.2355 0.1888; 0.6708 0.1647 0.4446; 0.8343 0.4153 0.4495; 0.6703 0.9996 0.6961; 0.8344 0.2516 0.6965; 0.6663 0.1788 0.9385; 0.8369 0.4176 0.9546; 0.6551 0.4951 0.1862; 0.8473 0.7581 0.1893; 0.6689 0.6649 0.4522; 0.8351 0.9146 0.4454; 0.6797 0.5057 0.7006; 0.8352 0.7509 0.6966; 0.6685 0.6682 0.9520; 0.8466 0.9120 0.9394"}}, "run_times": ["one phase's search with PET-MAD, and its r²SCAN+rVV10 relaxations in our DFT code (96 atoms): 162 s on 4 vCPUs (AMD EPYC).", "one phase's search with PET-MAD, and its r²SCAN+rVV10 relaxations in our DFT code (96 atoms): 140 s on 8 vCPUs (AMD EPYC).", "one phase's r²SCAN+rVV10 relaxations in our DFT code as a clamped film, with starts and steps from PET-MAD (96 atoms): 137 s on 8 vCPUs (Intel Xeon).", "r²SCAN+rVV10 relaxations and responses to fields and strains, for 1 phase, in our DFT code (96 atoms): 708 s on 16 vCPUs (Intel Xeon).", "the phases relaxed again in r²SCAN, in our DFT code, with steps from PET-MAD (96 atoms): 63 s on 8 vCPUs (AMD EPYC).", "r²SCAN relaxations and responses to fields and strains, for 1 phase, in our DFT code (96 atoms): 912 s on 16 vCPUs (Intel Xeon).", "the phases relaxed again in PBEsol, in our DFT code, with steps from PET-MAD (96 atoms): 62 s on 8 vCPUs (Intel Xeon).", "PBEsol relaxations and responses to fields and strains, for 1 phase, in our DFT code (96 atoms): 293 s on 16 vCPUs (AMD EPYC).", "the phases relaxed again in LDA, in our DFT code, with steps from PET-MAD (96 atoms): 100 s on 8 vCPUs (Intel Xeon).", "LDA relaxations and responses to fields and strains, for 1 phase, in our DFT code (96 atoms): 433 s on 16 vCPUs (Intel Xeon).", "HSE06 single points in our DFT code, with a search for lower electronic states (96 atoms): 194 s on 16 vCPUs (Intel Xeon)."]}